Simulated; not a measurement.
{"series": "V on In's site in different crystals, at a charge of +2, as a scatterer of heat", "what_changes": "the host, in order of its own conductivity", "about": "These values are gathered from the members' own records, and the series may have further members that aren't given here. A pair of members is compared in the methods that have both. The methods disagree on it if two put it in opposite orders, each by more than any stated margin, and it's otherwise too close to tell if one is within that margin. Signs are counted likewise. A percentage is null where the mean size is within the margin. Agreement between methods doesn't show that they're right.", "quantities": [{"quantity": "the thermal resistivity that 1e20 defects per cm³ add at 300 K, in m K/kW", "methods_and_checks": ["Each value is from VASP's force constants in that method, our T-matrix for one defect, and phono3py's Boltzmann equation, with our own sum over the three lowest branches. HSE06 and PBEsol take part of their force constants from r²SCAN, so the three aren't independent. Scattering by free carriers is left out, and for dopants that give them the measured added resistivity is typically four times r²SCAN's. For other impurities r²SCAN's is typically off by a factor of 1.6, either way. Both missed our pass mark of 1.5. Defects nearly always lower the conductivity, so the tally of signs says little here."], "members": [{"member": "In2O3", "note": "It's at 24d (0.2838, 0, 0.25).", "r²SCAN": 15.0, "HSE06": 18.7, "PBEsol": 16.3}, {"member": "ordered InGaZnO4", "r²SCAN": 13.2, "HSE06": 14.9, "PBEsol": 14.9}, {"member": "InN", "r²SCAN": 9.43, "HSE06": 8.82, "PBEsol": 9.83}], "agreement": {"all methods": {"on_each_member's_sign": {"agree": 3, "disagree": 0}, "on_each_pair's_order": {"agree": 3, "disagree": 0}}, "HSE06 against r²SCAN": {"on_each_member's_sign": {"agree": 3, "disagree": 0}, "on_each_pair's_order": {"agree": 3, "disagree": 0}, "mean_difference": 1.6, "mean_absolute_difference_as_percent_of_the_mean_size": 16.0, "mean_absolute_difference_in_changes_between_members_as_percent_of_their_mean_size": 77.4}, "PBEsol against r²SCAN": {"on_each_member's_sign": {"agree": 3, "disagree": 0}, "on_each_pair's_order": {"agree": 3, "disagree": 0}, "mean_difference": 1.13, "mean_absolute_difference_as_percent_of_the_mean_size": 9.0, "mean_absolute_difference_in_changes_between_members_as_percent_of_their_mean_size": 23.3}}}, {"quantity": "the fall in the conductivity, as a mean over directions, at 300 K with 1e20 defects per cm³, in per cent", "methods_and_checks": ["Each value is from VASP's force constants in that method, our T-matrix for one defect, and phono3py's Boltzmann equation, with our own sum over the three lowest branches. HSE06 and PBEsol take part of their force constants from r²SCAN, so the three aren't independent. Scattering by free carriers is left out, and for dopants that give them the measured added resistivity is typically four times r²SCAN's. For other impurities r²SCAN's is typically off by a factor of 1.6, either way. Both missed our pass mark of 1.5. Defects nearly always lower the conductivity, so the tally of signs says little here."], "members": [{"member": "In2O3", "note": "It's at 24d (0.2838, 0, 0.25).", "r²SCAN": 16.2, "HSE06": 18.7, "PBEsol": 16.6}, {"member": "ordered InGaZnO4", "r²SCAN": 24.6, "HSE06": 27.5, "PBEsol": 25.8}, {"member": "InN", "r²SCAN": 51.8, "HSE06": 53.0, "PBEsol": 51.6}], "agreement": {"margin": 1.0, "all methods": {"on_each_member's_sign": {"agree": 3, "disagree": 0}, "on_each_pair's_order": {"agree": 3, "disagree": 0}}, "HSE06 against r²SCAN": {"on_each_member's_sign": {"agree": 3, "disagree": 0}, "on_each_pair's_order": {"agree": 3, "disagree": 0}, "mean_difference": 2.2, "mean_absolute_difference_as_percent_of_the_mean_size": 7.1, "mean_absolute_difference_in_changes_between_members_as_percent_of_their_mean_size": 4.8}, "PBEsol against r²SCAN": {"on_each_member's_sign": {"agree": 3, "disagree": 0}, "on_each_pair's_order": {"agree": 3, "disagree": 0}, "mean_difference": 0.467, "mean_absolute_difference_as_percent_of_the_mean_size": 1.9, "mean_absolute_difference_in_changes_between_members_as_percent_of_their_mean_size": 3.9}}}, {"quantity": "the guest's mean stiffness against being moved alone, as a change in per cent from that of the atom that it replaces", "methods_and_checks": ["Each value is from VASP's force constants in that method, our T-matrix for one defect, and phono3py's Boltzmann equation, with our own sum over the three lowest branches. HSE06 and PBEsol take part of their force constants from r²SCAN, so the three aren't independent. Scattering by free carriers is left out, and for dopants that give them the measured added resistivity is typically four times r²SCAN's. For other impurities r²SCAN's is typically off by a factor of 1.6, either way. Both missed our pass mark of 1.5."], "members": [{"member": "In2O3", "note": "It's at 24d (0.2838, 0, 0.25).", "r²SCAN": 77.0, "HSE06": 91.0, "PBEsol": 78.0}, {"member": "ordered InGaZnO4", "r²SCAN": 50.0, "HSE06": 70.0, "PBEsol": 54.0}, {"member": "InN", "r²SCAN": 102.0, "HSE06": 102.0, "PBEsol": 103.0}], "agreement": {"margin": 2.0, "all methods": {"on_each_member's_sign": {"agree": 3, "disagree": 0}, "on_each_pair's_order": {"agree": 3, "disagree": 0}}, "HSE06 against r²SCAN": {"on_each_member's_sign": {"agree": 3, "disagree": 0}, "on_each_pair's_order": {"agree": 3, "disagree": 0}, "mean_difference": 11.3, "mean_absolute_difference_as_percent_of_the_mean_size": 14.8, "mean_absolute_difference_in_changes_between_members_as_percent_of_their_mean_size": 38.5}, "PBEsol against r²SCAN": {"on_each_member's_sign": {"agree": 3, "disagree": 0}, "on_each_pair's_order": {"agree": 3, "disagree": 0}, "mean_difference": 2.0, "mean_absolute_difference_as_percent_of_the_mean_size": 2.6, "mean_absolute_difference_in_changes_between_members_as_percent_of_their_mean_size": 5.8}}}]}